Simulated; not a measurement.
{"formula": "Li2AmO3", "space_group": "Cmmm", "property": "relaxed structure and formation energy", "method": {"name": "r²SCAN", "program": "dft", "known_error": "On compounds of Pa to Cm in our tests, with or without rVV10, it missed over 50 measured formation enthalpies by 0.07 to 0.08 eV per atom and 147 volumes by 2.2% on average."}, "notes": ["DFT took every step of the relaxation. No distortion of lower symmetry was looked for, except any that an order of spins or orbitals brings, so the crystal may be unstable against one.", "The values with spin–orbit coupling rest on a further run, with no atom moved and the spins started along c. All the others leave it out. With Pa to Cm we haven't tested the coupling's effect on the formation energy against measurement, and it can differ much between functionals and between programs.", "The hull is built from a list of measured and predicted phases of these elements, in the same method. Most of those were relaxed by a learned potential and then loosely by DFT, which in a few left the potential's cell as it was.", "In our tests the cohesive energies of Th to Cm missed by up to 1 eV per atom.", "The density takes Am's mass number as 243.", "The states at the Fermi level are averaged over about 0.1 eV.", "A label such as O1 counts that element's sites, in the structure's order.", "The formation energy is relative to bcc Li, distorted double hcp Am (antiferromagnetic in r²SCAN, unlike the real metal) and O₂ molecules.", "Nearly all the compounds of Am from which the hull is built are copies of like elements' compounds, so a missing competing phase is likelier than usual.", "A partly filled 5f shell has several states in r²SCAN, and a calculation can end in one that is up to 0.1 eV per atom above the lowest, with another gap and another ranking of the magnetic orders. In our tests against measurement, r²SCAN bound trivalent americium too weakly, by about 0.8 eV for each Am atom, and tetravalent by 0.4. So it can make americium divalent where it really isn't.", "The moments on americium are the spins alone, without the orbital moment, which opposes the spin and is usually as large or larger. The real moments on americium, and their order, may be quite different, or they may vanish.", "Americium has no stable isotope, so this crystal is radioactive.", "r²SCAN can give a metal moments that are too large, or that the real one lacks, and can choose the wrong order."], "caution": "Some of these results are doubtful; see the notes after them.", "structure": {"cell": {"a": 4.432, "b": 9.464, "c": 3.49}, "sites": [["Li", "4i", 0, 0.1549, 0], ["Am", "2c", 0.5, 0, 0.5], ["O", "2d", 0, 0, 0.5], ["O", "4i", 0, 0.3561, 0]], "relaxed_in": "r²SCAN", "before_relaxation": {"source": "a guess, made by putting other elements into another crystal's structure, with its cell estimated from like compounds, by learned potentials and a fit to DFT's volumes", "left_out_as_compressed": true, "compared_with": "the relaxed cell, which is over 3% larger"}}, "values": {"formation_energy_eV_per_atom": -2.523, "energy_above_hull_meV_per_atom": 14, "cohesive_energy_eV_per_atom": 4.85, "band_gap_eV": 0.0, "states_at_fermi_level_per_eV_per_atom": 0.28, "unenhanced_sommerfeld_coefficient_mJ_per_K2_per_mol_of_atoms": 0.65, "density_g_per_cm3": 6.92, "volume_Å3_per_atom": 12.2, "magnetic_order": "ferromagnetic", "kind_of_order_is_decided_in_this_method": false, "net_moment_μB_per_formula_unit": 5.0, "formation_energy_with_spin_orbit_eV_per_atom": -2.586, "band_gap_with_spin_orbit_eV": 0.0, "states_at_fermi_level_with_spin_orbit_per_eV_per_atom": 0.33, "dimensions_of_bonding": 3, "is_polar": false, "nearest_neighbours_Å": {"Li–O": 1.9, "Am–O": 2.21}, "neighbours": {"Li": "5 O (1 at 1.90, 2 at 2.22 and 2 at 2.28 Å) [LiO₅ trigonal bipyramid]", "Am": "6 O (4 at 2.21 and 2 at 2.22 Å) [AmO₆ octahedron, angles 76 to 104°]", "O1": "2 Am at 2.22 Å and 4 Li at 2.28 Å", "O2": "3 Li (1 at 1.90 and 2 at 2.22 Å) and 2 Am at 2.21 Å"}, "shortest_distances_of_other_pairs_Å": {"Li–Li": 2.85, "Li–Am": 3.18, "Am–Am": 3.49}, "lowest_mixture_of_other_formulas": [{"formula": "AmO2", "space_group": "Fm-3m", "share_of_atoms": 0.5, "formation_energy_eV_per_atom": -3.092}, {"formula": "Li2O", "space_group": "Fm-3m", "share_of_atoms": 0.5, "formation_energy_eV_per_atom": -1.982, "structure_is_from": "the Materials Project"}], "energy_above_that_mixture_meV_per_atom": 14}, "notes_on_the_results": {"notes": ["Through its 5 O, Li shares edges with 3 Li and 4 Am, and corners with 6 Li (Li–O–Li 100 to 180°) and 2 Am. Through its 6 O, Am shares edges with 8 Li and 2 Am, and corners with 4 Li and 2 Am (Am–O–Am 180°).", "Another structure of this formula, one built by analogy with a form of Li₂CeO₃, in space group C2/c, lies 44 meV per atom above the crystal.", "The relaxed crystal is itself among the listed phases, one built by analogy with a form of Li₂CeO₃.", "The magnetic order is undecided, since the lowest states are too close to rank with confidence.", "Its electrons could fill whole bands, but these overlap the next by at least 1.38 eV. r²SCAN puts the filled 5f levels of americium too high and the empty ones too low, which can close a gap, and then makes its magnetic order unreliable. Such salts are usually insulators, so the real crystal may well have a gap."]}, "run_times": {"relaxation_and_ground_state": ["r²SCAN single point, 7 runs (spin-polarised): from 8 s (6 atoms, 128 k-points) to 52 s (12 atoms, 192 k-points, light settings) on 4 vCPUs, summing to 2.3 min.", "r²SCAN single point, 8 runs (spin-polarised): from 6 s (12 atoms, 192 k-points, light settings) to 64 s (24 atoms, 384 k-points) on 16 vCPUs, summing to 3.1 min.", "r²SCAN relaxation, 3 runs (spin-polarised): from 31 s (6 atoms, 576 k-points, 7 steps) to 2.5 min (24 atoms, 84 k-points, 7 steps) on 16 vCPUs, summing to 3.6 min.", "r²SCAN single point with band energies, 2 runs (6 atoms, 1,536 k-points, spin-polarised): 29 s (bands at 462 k-points) and 39 s (bands at 23 k-points) on 16 vCPUs (Intel Xeon).", "r²SCAN single point with density of states (6 atoms, 300 k-points, 2,400-point k-mesh for the density of states, spin-polarised): 15 s on 16 vCPUs (Intel Xeon).", "r²SCAN+SOC single point with density of states (6 atoms, 300 k-points, 2,400-point k-mesh for the density of states): 56 s on 16 vCPUs (Intel Xeon).", "Together these used 2.6 vCPU-hours."]}}